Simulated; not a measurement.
{"material": "amorphous SiO₂/largely crystalline HfO₂ with an oxide layer of 50% V and 50% Zr", "family": "dipole layers between amorphous silica and largely crystalline hafnia", "design": {"dopant": "V", "codopant": "Zr", "share": 50}, "added_cations_1e14_per_cm2": {"V": 3.63, "Zr": 3.63}, "method": "Learned potentials made this structure. NEP89 quenched the two films, and PET-MAD relaxed them, and then, with every mass set to 25 u, melted the middle of the stack at 5000 K, held it at 3200 K for 4.5 ps, cooled it to 1400 K in 9 ps and then to 100 K, and relaxed it. r²SCAN at 500 eV (PAW, Γ point, dipole correction) then relaxed it for up to 12 steps, towards 0.12 eV/Å. Atoms tagged 0 stayed where the potentials put them, and those tagged 2 moved as one body. The undoped stacks' and crystalline oxides' values were calculated beforehand in the DFT code, with the same PAW files. A threshold shift is the vacuum step of a blank, which is the same stack with a layer of HfO₂, less this stack's.", "check_against_measurements": "This method missed its check: for six elements, differences between mean shifts were 0.32 V off, where 0.25 was allowed and predicting no change gives 0.44. That supports a large change's direction, and not its size. The other quantities are unchecked. No measured shift was compared for V. No measured shift was compared for Zr.", "limits": "There is no silicon channel, gate metal or fixed charge, and the layer was put at the interface by hand. The potentials have no explicit long-range electrostatics. PET-MAD's energies favour large dipoles more than r²SCAN's do, so it probably exaggerates differences between layers. The slab's free faces can set its gap. The melt's height is fixed by an assumed volume for each oxide, which the added thickness mostly repeats.", "note": "This is one small glass. Its step scatters from glass to glass by 0.6 to 1.2 V, depending on the layer, so only the mean of many is a prediction. A state's shares are as the DFT code divides it among the atoms, and another division would give other shares.", "zero_of_the_shifts": "The blank only adds HfO₂ to HfO₂, which should shift nothing, yet its vacuum step lies 0.26 ± 0.05 V from that of the stack with no layer, for an unknown cause. So the zero of these shifts is unsure by about that much, and those from the blank were mostly more negative than the measured ones. This layer's mean shift is negative from the blank and positive from the stack with no layer, so the calculation doesn't show which way it moves a threshold.", "threshold_shift_of_all_cells_V": {"mean": -0.211, "standard_error": 0.069, "cells": 127, "mean_from_the_stack_with_no_layer": 0.052}, "r2SCAN": {"vacuum_step_hafnia_less_silica_eV": -1.014, "slab_gap_eV": 1.519, "highest_filled_state_shares": {"Si": 0.01, "O": 0.94, "Hf": 0.04, "V": 0.01, "Zr": 0.01}, "lowest_empty_state_shares": {"Si": 0.01, "O": 0.24, "Hf": 0.0, "V": 0.74, "Zr": 0.0}, "threshold_shift_V": -0.404, "largest_force_left_eV_per_angstrom": 0.553, "dopants": {"V": {"effective_coordination_number": 3.78, "oxygen_bond_angstrom": 1.741, "share_of_its_oxygens_on_Si": 0.44, "share_of_its_oxygens_on_Hf": 0.28}, "Zr": {"effective_coordination_number": 5.52, "oxygen_bond_angstrom": 2.096, "share_of_its_oxygens_on_Si": 0.38, "share_of_its_oxygens_on_Hf": 0.57}}, "Si_O_Si_bridges": 40, "oxygens_on_one_Si": 17, "O_O_bonds": 0}, "structure_from_the_learned_potentials": {"cell_angstrom": [10.5, 10.5, 30.0], "elements": "Si O O Si Si Si Si O O Si Si O Si O O O O O O Si O O Si O O O O Si O Si O Si O O O O O O Si O O O Si O Si O Si Si O Si O Si Si O O Si O O O O O O O Si O Si O O O O O O O O O Hf Hf Hf O O O Hf O Hf O Hf O Hf Hf Hf O O O Hf O O Hf Hf O O Hf Hf O O O Hf O O Hf O O Hf O O O O O Hf Hf O O Hf O O Hf O O Hf Hf O O O O O O O O O O O Hf O O O V O O Zr O O Zr O O O Zr O O V O O Zr O O O V O V O O O", "tags": "00011000001101010111011001100101111101110100111110001101111001001010101012121222221222212211211211212121112211121121212211221222211121121121112211111111111111111111111111", "positions_angstrom": [[0.76, 0.581, 6.179], [4.452, 4.374, 8.345], [8.65, 3.185, 7.068], [1.597, 1.082, 13.394], [9.611, 4.686, 10.854], [4.683, 7.5, 6.878], [5.706, 1.906, 6.271], [0.191, 9.733, 6.885], [2.17, 0.05, 5.526], [8.631, 1.666, 6.479], [6.48, 7.104, 10.888], [4.881, 7.227, 10.677], [9.533, 9.768, 8.028], [6.991, 1.864, 16.392], [4.379, 6.017, 6.265], [0.479, 4.018, 11.482], [1.183, 1.844, 7.104], [1.028, 0.401, 10.881], [8.332, 4.082, 11.646], [6.154, 0.94, 13.536], [5.341, 3.475, 6.006], [6.048, 10.389, 9.547], [7.187, 4.65, 12.67], [3.704, 10.429, 7.781], [3.813, 7.754, 8.234], [2.673, 0.036, 12.605], [9.684, 6.288, 11.201], [9.352, 4.511, 7.672], [2.787, 3.875, 6.368], [2.437, 4.817, 16.913], [4.206, 8.718, 5.888], [9.14, 1.363, 14.219], [10.325, 9.518, 9.364], [2.805, 4.085, 18.576], [7.669, 1.553, 13.549], [8.603, 0.079, 10.952], [7.197, 1.58, 5.728], [7.11, 8.547, 11.19], [3.239, 4.354, 9.478], [6.82, 6.145, 12.132], [8.646, 0.603, 7.721], [3.682, 3.554, 10.83], [1.56, 3.396, 7.315], [2.054, 3.38, 8.86], [3.535, 7.427, 9.808], [5.898, 10.379, 14.79], [0.027, 7.146, 12.318], [2.581, 10.327, 10.944], [2.765, 8.747, 10.461], [7.62, 7.162, 8.027], [9.89, 1.242, 5.485], [4.726, 0.668, 8.811], [6.989, 10.12, 10.878], [2.189, 2.555, 13.016], [8.622, 8.436, 8.024], [10.154, 9.972, 10.88], [7.141, 6.632, 9.483], [3.668, 0.766, 10.114], [1.761, 0.48, 14.951], [9.582, 4.357, 9.268], [0.354, 4.46, 7.036], [10.46, 8.703, 11.842], [4.675, 0.869, 5.551], [4.265, 4.461, 6.72], [10.436, 1.092, 13.22], [3.661, 10.243, 6.156], [2.82, 5.923, 9.796], [8.454, 5.859, 7.443], [1.457, 6.269, 12.379], [5.608, 1.663, 7.888], [4.798, 1.872, 13.607], [6.298, 7.531, 7.14], [3.785, 5.816, 17.223], [6.562, 1.721, 24.512], [9.082, 0.225, 17.696], [5.124, 1.72, 22.986], [2.792, 2.036, 17.856], [10.379, 5.215, 22.982], [6.236, 10.468, 22.7], [9.007, 5.214, 24.45], [3.71, 6.975, 22.507], [10.374, 1.719, 22.984], [8.184, 4.924, 20.25], [5.121, 8.721, 22.992], [3.708, 10.473, 22.504], [7.709, 10.468, 24.084], [8.968, 3.459, 22.499], [1.673, 6.971, 20.514], [7.712, 6.967, 24.085], [7.712, 3.464, 24.082], [1.112, 8.846, 20.982], [9.028, 10.487, 15.142], [3.751, 8.725, 24.464], [1.91, 3.628, 20.6], [5.702, 5.264, 20.942], [8.962, 6.969, 22.5], [2.078, 0.133, 20.76], [7.279, 10.415, 16.74], [1.31, 8.72, 24.512], [8.36, 6.776, 18.626], [2.459, 6.969, 24.089], [7.233, 6.782, 20.418], [6.245, 3.468, 22.691], [0.371, 1.365, 20.745], [5.56, 3.728, 18.917], [6.725, 3.368, 20.394], [0.996, 3.467, 22.691], [6.568, 5.215, 24.512], [9.728, 1.849, 18.932], [0.449, 6.897, 19.039], [2.963, 10.001, 19.147], [2.461, 3.467, 24.086], [0.839, 5.194, 17.172], [0.398, 5.239, 20.921], [0.988, 6.969, 22.698], [3.296, 7.31, 19.383], [0.986, 10.47, 22.698], [6.85, 10.411, 20.5], [2.457, 10.47, 24.088], [9.003, 8.719, 24.455], [5.805, 7.026, 19.009], [4.531, 8.795, 18.875], [3.752, 1.72, 24.461], [3.717, 3.466, 22.503], [4.413, 5.416, 19.215], [6.237, 6.97, 22.701], [1.315, 5.217, 24.512], [10.373, 8.72, 22.984], [5.128, 5.217, 22.988], [0.519, 8.486, 16.411], [9.45, 2.567, 15.227], [7.794, 8.682, 20.66], [8.958, 10.47, 22.498], [2.985, 5.254, 20.731], [5.664, 1.666, 20.971], [6.563, 8.718, 24.515], [0.97, 1.151, 17.751], [2.647, 3.314, 16.309], [1.31, 1.723, 24.513], [5.196, 9.116, 20.803], [0.177, 10.364, 16.355], [2.849, 1.949, 20.002], [3.756, 5.218, 24.457], [9.002, 1.714, 24.457], [7.69, 6.708, 17.019], [5.035, 6.603, 14.82], [7.49, 4.431, 14.21], [3.865, 10.087, 15.318], [10.065, 7.148, 13.852], [3.44, 4.603, 13.246], [0.392, 6.652, 15.611], [8.868, 3.464, 17.915], [6.688, 5.379, 16.817], [6.29, 10.141, 18.516], [9.915, 5.215, 18.948], [0.446, 3.426, 19.252], [2.329, 5.93, 15.458], [4.166, 3.304, 12.533], [3.902, 0.775, 16.846], [5.793, 3.806, 12.319], [7.879, 3.601, 16.098], [0.506, 4.582, 14.111], [3.035, 8.344, 14.709], [4.402, 8.603, 16.745], [3.826, 7.094, 15.69], [6.111, 0.254, 12.074], [1.479, 4.528, 12.857], [7.348, 8.318, 16.48], [9.059, 5.956, 16.251], [8.022, 1.666, 19.988]]}, "structure_after_r2SCAN": {"cell_angstrom": [10.5, 10.5, 30.0], "elements": "Si O O Si Si Si Si O O Si Si O Si O O O O O O Si O O Si O O O O Si O Si O Si O O O O O O Si O O O Si O Si O Si Si O Si O Si Si O O Si O O O O O O O Si O Si O O O O O O O O O Hf Hf Hf O O O Hf O Hf O Hf O Hf Hf Hf O O O Hf O O Hf Hf O O Hf Hf O O O Hf O O Hf O O Hf O O O O O Hf Hf O O Hf O O Hf O O Hf Hf O O O O O O O O O O O Hf O O O V O O Zr O O Zr O O O Zr O O V O O Zr O O O V O V O O O", "tags": "00011000001101010111011001100101111101110100111110001101111001001010101012121222221222212211211211212121112211121121212211221222211121121121112211111111111111111111111111", "positions_angstrom": [[0.76, 0.581, 6.179], [4.452, 4.374, 8.345], [8.65, 3.185, 7.068], [1.756, 1.436, 13.27], [9.717, 4.842, 10.82], [4.683, 7.5, 6.878], [5.706, 1.906, 6.271], [0.191, 9.733, 6.885], [2.17, 0.05, 5.526], [8.631, 1.666, 6.479], [6.46, 7.24, 10.867], [4.86, 7.357, 10.675], [9.533, 9.768, 8.028], [7.225, 2.404, 16.273], [4.379, 6.017, 6.265], [0.645, 4.287, 11.418], [1.183, 1.844, 7.104], [1.012, 0.526, 10.695], [8.471, 4.252, 11.663], [6.411, 1.27, 13.412], [5.341, 3.475, 6.006], [6.028, 10.382, 9.526], [7.263, 4.809, 12.608], [3.704, 10.429, 7.781], [3.813, 7.754, 8.234], [2.658, 0.31, 12.451], [9.747, 6.463, 11.124], [9.352, 4.511, 7.672], [2.787, 3.875, 6.368], [2.795, 5.361, 16.596], [4.206, 8.718, 5.888], [9.346, 1.896, 14.073], [10.338, 9.457, 9.343], [3.186, 4.651, 18.279], [7.878, 1.961, 13.359], [8.638, 0.193, 10.814], [7.197, 1.58, 5.728], [7.11, 8.671, 11.197], [3.231, 4.398, 9.449], [6.811, 6.258, 12.067], [8.646, 0.603, 7.721], [3.794, 3.659, 10.784], [1.56, 3.396, 7.315], [2.054, 3.38, 8.86], [3.51, 7.497, 9.808], [6.307, 10.759, 14.706], [0.045, 7.338, 12.273], [2.554, 10.455, 10.843], [2.747, 8.856, 10.408], [7.62, 7.162, 8.027], [9.89, 1.242, 5.485], [4.726, 0.668, 8.811], [7.034, 10.23, 10.82], [2.449, 2.867, 12.906], [8.622, 8.436, 8.024], [10.172, 10.078, 10.793], [7.123, 6.71, 9.488], [3.674, 0.874, 10.059], [1.998, 0.966, 14.83], [9.582, 4.357, 9.268], [0.354, 4.46, 7.036], [10.462, 8.911, 11.868], [4.675, 0.869, 5.551], [4.265, 4.461, 6.72], [10.63, 1.58, 13.076], [3.661, 10.243, 6.156], [2.824, 5.965, 9.792], [8.454, 5.859, 7.443], [1.542, 6.6, 12.251], [5.608, 1.663, 7.888], [4.919, 1.981, 13.603], [6.298, 7.531, 7.14], [4.095, 6.405, 16.929], [6.91, 2.377, 24.194], [9.406, 0.781, 17.546], [5.471, 2.376, 22.669], [3.139, 2.614, 17.578], [10.727, 5.871, 22.664], [6.584, 11.125, 22.382], [9.354, 5.87, 24.133], [4.058, 7.631, 22.189], [10.722, 2.375, 22.666], [8.525, 5.562, 19.977], [5.469, 9.377, 22.674], [4.056, 11.129, 22.186], [8.057, 11.124, 23.767], [9.316, 4.116, 22.181], [2.065, 7.589, 20.157], [8.06, 7.623, 23.767], [8.06, 4.12, 23.765], [1.426, 9.463, 20.628], [9.297, 11.031, 15.016], [4.098, 9.381, 24.146], [2.251, 4.276, 20.295], [6.046, 5.95, 20.616], [9.31, 7.626, 22.182], [2.418, 0.745, 20.468], [7.608, 10.994, 16.542], [1.658, 9.376, 24.194], [8.87, 7.609, 18.632], [2.807, 7.626, 23.771], [7.634, 7.446, 20.259], [6.593, 4.124, 22.373], [0.703, 1.993, 20.479], [5.976, 4.341, 18.609], [7.119, 4.004, 20.11], [1.343, 4.123, 22.374], [6.915, 5.872, 24.194], [10.088, 2.444, 18.718], [1.067, 7.384, 18.534], [3.334, 10.59, 18.881], [2.809, 4.123, 23.768], [1.16, 5.52, 16.845], [0.758, 5.944, 20.608], [1.336, 7.625, 22.381], [3.816, 7.905, 19.15], [1.334, 11.126, 22.38], [7.221, 11.063, 20.26], [2.805, 11.127, 23.77], [9.35, 9.376, 24.137], [6.383, 7.612, 18.543], [4.907, 9.442, 18.582], [4.1, 2.376, 24.143], [4.065, 4.122, 22.185], [4.792, 5.995, 18.871], [6.585, 7.626, 22.383], [1.663, 5.873, 24.194], [10.721, 9.376, 22.666], [5.476, 5.873, 22.67], [0.771, 9.006, 16.15], [9.605, 3.132, 15.041], [8.158, 9.368, 20.495], [9.306, 11.126, 22.18], [3.361, 5.872, 20.399], [5.994, 2.316, 20.665], [6.91, 9.375, 24.197], [1.311, 1.734, 17.528], [3.097, 3.867, 15.998], [1.657, 2.379, 24.195], [5.569, 9.673, 20.523], [0.459, 10.88, 16.221], [3.158, 2.554, 19.718], [4.103, 5.874, 24.139], [9.35, 2.37, 24.14], [7.786, 7.374, 17.192], [5.295, 7.155, 14.534], [7.549, 4.776, 14.156], [4.19, 10.695, 15.089], [10.096, 7.267, 13.806], [3.673, 4.953, 13.062], [0.538, 7.102, 15.576], [9.136, 4.001, 17.773], [6.975, 5.972, 16.632], [6.642, 10.722, 18.297], [10.239, 5.845, 18.566], [0.762, 4.062, 19.006], [2.562, 6.545, 15.214], [4.256, 3.522, 12.478], [4.293, 1.335, 16.651], [5.95, 3.841, 12.278], [8.059, 4.173, 16.036], [0.825, 4.874, 14.033], [3.39, 8.975, 14.409], [4.688, 9.148, 16.488], [4.092, 7.691, 15.384], [6.274, 0.524, 11.991], [1.704, 4.887, 12.732], [7.667, 8.83, 16.339], [9.368, 6.494, 16.592], [8.379, 2.285, 19.788]]}, "run_times": ["melt and quench of 2 cells with the learned potential PET-MAD, 64 runs (170 atoms): 2,926 to 6,431 s each on 4 vCPUs (AMD EPYC, Intel Xeon).", "r²SCAN relaxation, 128 runs (170 atoms): 110 to 1,240 s each on 16 vCPUs (AMD EPYC, Intel Xeon).", "HSE06 single point, 3 runs (170 atoms): 637 to 2,384 s each on 16 vCPUs (AMD EPYC, Intel Xeon)."]}